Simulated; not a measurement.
{"formula": "C13H19NO5", "space_group": "P2_1", "property": "Bader charges", "method": {"name": "r²SCAN+rVV10, with Bader's analysis of an all-electron density by linearised augmented plane waves (LAPW), on the structure that was relaxed by PAW", "program": "dft", "known_error": "We give no figure for the error by LAPW, which is used since the crystal has a C–C bond under 1.3 Å. How the electrons of a short C–C bond, triple or double, are divided between its two carbons is sensitive to the method and the basis, so those carbons' own charges are less sure than an element's mean."}, "notes": ["Sites are numbered by element in the order of the structure's list, and are given only where an element's atoms differ by 0.05 e or more.", "A Bader charge is not an oxidation state: in a salt it's usually smaller, and in an alloy it also counts how the atoms share the space.", "Our own script averages the atoms' charges, and gives any maximum of the density on a bond between two like atoms of a non-metal or metalloid to those atoms.", "The remaining notes are on the crystal's structure and ground state.", "In a crystal of molecules, the gap in r²SCAN+rVV10 was typically 35 to 45% narrower than by G₀W₀ in our tests."], "values": {"mean_charges_e": {"C": 0.46, "H": 0.07, "O": -1.2, "N": -1.22}, "charges_of_unlike_sites_e": {"C1": 1.47, "C2": -0.12, "C3": 0.04, "C4": -0.27, "C5": 0.57, "C6": 0.63, "C7": 0.35, "C8": 0.04, "C9": 0.12, "C10": 0.54, "C11": 0.38, "C12": 1.65, "C13": 0.53, "H1": 0.04, "H2": 0.04, "H3": 0.03, "H4": 0.03, "H5": 0.0, "H6": 0.03, "H7": 0.06, "H8": 0.05, "H9": 0.02, "H10": 0.02, "H11": 0.07, "H12": 0.0, "H13": 0.04, "H14": 0.01, "H15": 0.06, "H16": 0.66, "H17": 0.0, "H18": 0.04, "H19": 0.05, "O1": -1.27, "O2": -1.12, "O3": -1.25, "O4": -1.11, "O5": -1.23}, "mean_basin_volumes_Å3": {"C": 8.3, "H": 6.1, "O": 15.8, "N": 11.1}}, "structure": {"cell": {"a": 5.403, "b": 8.254, "c": 14.427, "beta": 95.42}, "sites": [["C", "2a", 0.0347, 0, 0.131], ["C", "2a", 0.0237, 0.3125, 0.6189], ["C", "2a", 0.0768, 0.8977, 0.0471], ["C", "2a", 0.0806, 0.7214, 0.3321], ["C", "2a", 0.0935, 0.5898, 0.6651], ["C", "2a", 0.113, 0.4671, 0.5856], ["C", "2a", 0.1533, 0.0842, 0.2891], ["C", "2a", 0.1275, 0.4137, 0.0319], ["C", "2a", 0.214, 0.6736, 0.2539], ["C", "2a", 0.2338, 0.8584, 0.6904], ["C", "2a", 0.3416, 0.8308, 0.2241], ["C", "2a", 0.3302, 0.2903, 0.0278], ["C", "2a", 0.408, 0.3602, 0.4918], ["H", "2a", -0.0042, 0.5087, 0.5235], ["H", "2a", 0.0528, 0.4013, 0.0991], ["H", "2a", 0.1038, 0.7709, 0.0658], ["H", "2a", 0.0837, 0.6279, 0.1972], ["H", "2a", 0.1307, 0.8715, 0.7518], ["H", "2a", 0.1789, 0.2051, 0.2606], ["H", "2a", 0.2176, 0.5325, 0.031], ["H", "2a", 0.2518, 0.9405, 0.0233], ["H", "2a", 0.2485, 0.5656, 0.718], ["H", "2a", 0.2366, 0.9746, 0.6546], ["H", "2a", 0.3075, 0.0594, 0.3415], ["H", "2a", 0.3094, 0.4038, 0.4266], ["H", "2a", 0.3551, 0.5803, 0.2702], ["H", "2a", 0.3445, 0.2367, 0.5048], ["H", "2a", 0.4309, 0.8099, 0.1605], ["H", "2a", 0.3818, 0.7092, 0.8976], ["H", "2a", 0.4236, 0.8208, 0.7142], ["H", "2a", 0.3926, 0.857, 0.5132], ["H", "2a", 0.4848, 0.8629, 0.2792], ["O", "2a", 0.1077, 0.6185, 0.8759], ["O", "2a", 0.1202, 0.7453, 0.6258], ["O", "2a", 0.3613, 0.2069, 0.9602], ["O", "2a", 0.3652, 0.4646, 0.5668], ["O", "2a", 0.4761, 0.2838, 0.1073], ["N", "2a", 0.1692, 0.9681, 0.2124]], "relaxed_in": "r²SCAN+rVV10", "starting_structure": "a measured one from the Crystallography Open Database"}, "ground_state": {"method": "r²SCAN+rVV10", "program": "dft", "energy_above_hull_meV_per_atom": 239, "magnetic_order": "none"}, "notes_on_the_results": {"notes": ["The basins leave out 2% of the cell, where the density is under 0.001 electrons per bohr³.", "The remaining notes are on the crystal's structure and ground state.", "Its volume ends 6% smaller than in the measured structure from which it began. The calculation leaves out thermal and zero-point expansion."]}, "run_times": {"this_property": ["r²SCAN+rVV10 all-electron LAPW single point with Bader charges (76 atoms, 60 k-points): 9.8 min on 16 vCPUs (Intel Xeon)."]}}